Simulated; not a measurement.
{"formula": "La2Rh4Ga3Ge", "space_group": "P-4m2", "property": "relaxed structure and formation energy", "method": {"name": "r²SCAN", "program": "dft", "known_error": "On alloys and other crystals with few anions or none in our tests, it missed measured formation enthalpies by 0.05 eV per atom and volumes by 1.5% on average. Its competing phases and elements may have used any of our builds. Put on one zero, their energies agreed within 0.13 meV per atom in nine of ten, but about one magnetic run in fifty ended in another state."}, "notes": ["A learned potential took the relaxation's first steps, and DFT finished it. No distortion of lower symmetry was looked for, except any that an order of spins or orbitals brings, so the crystal may be unstable against one.", "The hull is built from a list of measured and predicted phases of these elements, in the same method. Most of those were relaxed by a learned potential and then loosely by DFT, which in a few left the potential's cell as it was.", "In our tests the cohesive energies of 22 transition metals missed by 0.4 eV per atom on average, and a compound carries its elements' errors in proportion.", "The states at the Fermi level are averaged over about 0.1 eV.", "A label such as Rh1 counts that element's sites, in the structure's order.", "The formation energy is relative to double hcp La, fcc Rh, α-Ga and diamond Ge.", "Our list of phases has no other structure of this formula, so none was compared."], "values": {"formation_energy_eV_per_atom": -0.888, "energy_above_hull_meV_per_atom": 37, "cohesive_energy_eV_per_atom": 5.09, "band_gap_eV": 0.0, "states_at_fermi_level_per_eV_per_atom": 0.54, "unenhanced_sommerfeld_coefficient_mJ_per_K2_per_mol_of_atoms": 1.28, "density_g_per_cm3": 8.58, "volume_Å3_per_atom": 18.79, "magnetic_order": "none", "dimensions_of_bonding": 3, "is_polar": false, "nearest_neighbours_Å": {"Rh–Ga": 2.5, "Rh–Ge": 2.5, "La–Rh": 3.23}, "neighbours": {"La": "8 Rh (4 at 3.23 and 4 at 3.36 Å), 6 Ga (4 at 3.30 and 2 at 3.35 Å) and 2 Ge at 3.35 Å", "Rh1 and Rh2": "4 Ga at 2.50 Å, 4 Rh at 3.09 Å and 4 La at 3.23 Å", "Rh3": "3 Ga at 2.50 Å, 2 Ge at 2.50 Å and 4 La at 3.36 Å", "Ga1": "4 Rh at 2.50 Å, 4 Ge at 3.09 Å and 4 La at 3.35 Å", "Ga2": "5 Rh at 2.50 Å and 4 La at 3.30 Å", "Ge": "4 Rh at 2.50 Å, 4 Ga at 3.09 Å and 4 La at 3.35 Å"}, "shortest_distances_of_other_pairs_Å": {"Ga–Ga": 3.93}, "lowest_mixture_of_other_formulas": [{"formula": "LaRh2Ga2", "space_group": "I4/mmm", "share_of_atoms": 0.5, "formation_energy_eV_per_atom": -0.9, "structure_is_from": "OQMD"}, {"formula": "LaRh2GaGe", "space_group": "I4mm", "share_of_atoms": 0.5, "formation_energy_eV_per_atom": -0.95, "structure_is_from": "OQMD"}], "energy_above_that_mixture_meV_per_atom": 37}, "structure": {"cell": {"a": 4.369, "c": 9.844}, "sites": [["La", "2g", 0, 0.5, 0.242], ["Rh", "1a", 0, 0, 0], ["Rh", "1b", 0.5, 0.5, 0], ["Rh", "2g", 0, 0.5, 0.623], ["Ga", "1c", 0.5, 0.5, 0.5], ["Ga", "2g", 0, 0.5, 0.877], ["Ge", "1d", 0, 0, 0.5]], "relaxed_in": "r²SCAN", "before_relaxation": {"source": "a calculated one from the Alexandria database", "space_group": "P-4m2", "cell": {"a": 4.394, "c": 9.928}, "sites": [["La", "2g", 0, 0.5, 0.2405], ["Rh", "1a", 0, 0, 0], ["Rh", "1b", 0.5, 0.5, 0], ["Rh", "2g", 0, 0.5, 0.6231], ["Ga", "1c", 0.5, 0.5, 0.5], ["Ga", "2g", 0, 0.5, 0.8761], ["Ge", "1d", 0, 0, 0.5]]}}, "notes_on_the_results": {"notes": ["No lower state came from starting with parallel or opposed spins."]}, "run_times": {"relaxation_and_ground_state": ["The learned potential PET-MAD, first guess at the structure, which DFT may not use (10 atoms): 14 s on 4 vCPUs (AMD EPYC).", "r²SCAN single point, 8 runs (10 atoms): from 8 s (192 k-points, light settings) to 36 s (192 k-points, spin-polarised, light settings) on 4 vCPUs (AMD EPYC), summing to 2.7 min.", "r²SCAN single point, 4 runs (20 atoms, spin-polarised, light settings): from 18 s to 22 s (both of those: 96 k-points) on 16 vCPUs (AMD EPYC), summing to 80 s.", "r²SCAN relaxation (10 atoms, 196 k-points, 4 steps): 20 s on 4 vCPUs (AMD EPYC).", "r²SCAN single point with band energies (10 atoms, 256 k-points, bands at 126 k-points): 11 s on 16 vCPUs (AMD EPYC).", "Together these used 37 vCPU-minutes."]}}